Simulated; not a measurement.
{"material": "amorphous Al₉₅Zr₅ oxide", "nominal_atomic_percent": {"Al": 37.62, "O": 60.4, "Zr": 1.98}, "how_its_cells_were_made": "The learned potential PET-MAD-S 1.6 cooled 6 melts of about 101 atoms (starting temperature 3200 to 3300 K) at 70 to 73 K/ps, with its pressure corrected to DFT's, to 45% of their starting temperature, and then to 300 K in a few ps. VASP, in r²SCAN+rVV10 without spin, then relaxed each glass's atoms and volume at 0 K. Springs kept the hot anions from pairing. So fast a quench leaves more disorder than a real glass has, and the composition may really crystallise or unmix.", "cell": "Number 2 of 6. One cell's values scatter about the glass's.", "atoms_in_the_cell": {"Al": 38, "O": 61, "Zr": 2}, "structure": {"method": "A learned potential's quench, last relaxed in r²SCAN+rVV10 by our DFT code.", "cubic_cell_side_angstrom": 10.23, "positions_angstrom": {"Al": [[1.04, 7.39, 1.22], [4.06, 1.46, 5.4], [8.6, 5.58, 7.36], [5.99, 3.93, 5.74], [5.78, 7.94, 1.87], [2.98, 4.24, 2.42], [7.0, 8.82, 6.01], [4.95, 2.47, 0.62], [1.53, 6.94, 8.32], [8.08, 8.81, 8.74], [4.69, 8.93, 4.69], [8.7, 2.43, 6.33], [4.08, 1.3, 2.87], [0.49, 0.49, 8.64], [6.88, 0.45, 1.23], [0.79, 0.04, 1.45], [9.95, 4.73, 2.32], [0.54, 2.6, 0.98], [3.27, 8.71, 2.08], [0.07, 4.65, 5.31], [6.98, 3.71, 8.71], [7.19, 5.84, 3.26], [7.67, 3.18, 2.03], [9.6, 9.91, 6.18], [1.95, 6.53, 4.24], [3.59, 1.87, 8.12], [9.49, 7.24, 4.66], [9.18, 6.14, 9.79], [5.41, 5.2, 0.74], [4.62, 6.3, 4.67], [0.65, 3.2, 7.98], [1.03, 1.59, 4.34], [2.76, 4.34, 9.72], [7.02, 1.26, 4.39], [2.88, 4.67, 6.78], [8.54, 8.11, 1.7], [6.6, 0.93, 8.55], [2.17, 8.92, 5.81]], "O": [[9.22, 3.34, 1.2], [0.96, 0.11, 5.46], [5.12, 7.6, 3.43], [8.37, 7.19, 3.22], [2.39, 9.78, 0.98], [8.68, 8.52, 5.58], [0.23, 1.01, 0.09], [6.41, 2.35, 9.8], [5.26, 1.78, 4.12], [7.6, 7.16, 7.84], [8.28, 4.54, 3.0], [7.51, 2.26, 7.71], [4.68, 7.85, 8.57], [8.44, 7.71, 10.19], [6.45, 6.33, 1.62], [1.79, 7.61, 9.92], [5.71, 7.59, 5.86], [3.83, 2.96, 9.51], [4.48, 5.2, 6.27], [9.69, 9.42, 8.0], [1.3, 3.91, 2.03], [0.7, 1.34, 2.57], [7.1, 9.07, 1.93], [10.08, 6.07, 1.09], [2.77, 1.91, 4.3], [5.18, 0.88, 1.41], [3.31, 5.32, 3.75], [7.3, 2.89, 5.17], [3.3, 7.59, 5.05], [3.63, 2.69, 1.9], [8.32, 4.8, 9.17], [2.3, 3.09, 7.31], [8.56, 0.86, 5.43], [2.26, 0.63, 8.51], [0.35, 5.66, 3.73], [7.04, 9.69, 7.52], [4.46, 8.34, 0.85], [6.02, 5.2, 4.38], [0.02, 2.93, 4.88], [7.54, 1.5, 2.56], [6.91, 4.72, 7.08], [1.14, 3.53, 9.68], [3.6, 5.1, 0.9], [3.72, 10.0, 5.86], [2.65, 5.5, 8.37], [10.11, 1.7, 7.55], [6.29, 9.83, 4.76], [9.65, 4.04, 7.01], [6.02, 3.75, 1.54], [1.64, 5.38, 5.82], [8.97, 5.87, 5.62], [10.17, 8.76, 1.73], [3.78, 9.81, 3.31], [4.68, 2.49, 6.68], [7.49, 10.22, 9.86], [2.18, 7.4, 2.53], [4.76, 0.55, 8.68], [10.11, 6.36, 8.3], [2.16, 8.36, 7.51], [5.68, 5.05, 9.27], [0.89, 7.85, 4.94]], "Zr": [[3.43, 9.21, 9.24], [5.66, 6.47, 7.69]]}}, "density": {"method": "The volume that VASP's r²SCAN+rVV10 gave after the learned potential's quench.", "known_error": "It was 4% from the measured density (root mean square) in 45 oxide glasses and dense films.", "g_per_cm3": 3.39}, "thermal_conductivity": {"method": "Calculated by the harmonic theory of Allen and Feldman, in r²SCAN+rVV10 without spin, by our plane-wave PAW DFT code. That relaxed the cell's atoms again at its volume, to 0.003 eV/Å, and found its force constants by perturbation theory, at 500 eV and Γ. They were interpolated to 4×4×4 wavevectors, with the long-ranged forces of the Born charges. A mode's diffusivity sums its couplings to the others by the heat flux, and we gave that sum's delta function a Gaussian's standard deviation of 1.5 meV, which is four spacings of the lower half of the modes. The modes have Bose–Einstein statistics, and the structure is frozen at every temperature. Anharmonicity, the long free paths of sound waves, any electrons' heat and a film's interfaces are left out.", "known_error": "It usually reads low, and it failed its check on films. For about 55 bulk oxide glasses at room temperature, it gave a median 0.8 of the measured value, and 0.65 to 1.1 for eight in ten. About a quarter of those were measured as diffusivities, which we multiplied by our own heat capacities. For 19 oxide and nitride films the median was 0.8 too, but that range was 0.5 to 1.6, and it predicted the changes between one laboratory's films no better than assuming none. In–Zn and In–Ga–Zn oxides read 0.45 to 0.75, and no oxide of Hf or Zr could be checked. Other temperatures are nearly unchecked, and the cold values can be much lower still, as Si₃N₄'s was at 100 K.", "cautions": ["Some of these results are doubtful; see the notes after them."], "at_300_k_w_per_m_k": 1.56, "along_x_y_and_z_at_300_k_w_per_m_k": [1.57, 1.65, 1.47], "by_temperature_w_per_m_k": {"100 K": 0.581, "150 K": 0.934, "200 K": 1.21, "250 K": 1.41, "300 K": 1.56, "400 K": 1.76, "500 K": 1.87, "600 K": 1.93}, "notes_on_the_results": {"cautions": ["In this cell, halving or doubling the Gaussian changes the value at 100 K by 13%."]}}, "dielectric_response": {"method": "Perturbation theory in r²SCAN+rVV10 by our DFT code, on a shifted 2×2×2 mesh, with the ions' part from the harmonic modes at Γ. One soft mode can dominate that part in a cell.", "known_error": "These weren't themselves checked against measurements. In 356 oxide cells both constants were a median 2% above those of a method in VASP, whose static constant erred by about 25% against measured oxides. That one was 1.6 to 1.8 times too high for five of nine films with much La or Zr, and only 0.4 to 0.6 of the four highest measured constants, those of Nb₂O₅, SrTa₂O₆, LaLuO₃ and a bismuth borate.", "electronic_dielectric_constant": 2.96, "static_dielectric_constant": 9.66, "mean_born_charges_e": {"Al": 2.8, "O": -1.9, "Zr": 4.82}}, "run_times": ["r²SCAN+rVV10 relaxation, perturbation theory with a field and Allen–Feldman sums in our DFT code (101 atoms): 328 s on 16 vCPUs (AMD EPYC)."]}